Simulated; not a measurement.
{"series": "Loss of Cp from MCpCl3 as a radical, in the gas", "what_changes": "the central atom, M", "about": "These values are gathered from the members' own records, and the series may have further members that aren't given here. A pair of members is compared in the methods that have both. The methods disagree on it if two put it in opposite orders, each by more than any stated margin, and it's otherwise too close to tell if one is within that margin. Signs are counted likewise. A percentage is null where the mean size is within the margin. Agreement between methods doesn't show that they're right.", "quantities": [{"quantity": "the reaction's enthalpy at 298 K, in kJ/mol", "methods_and_checks": [{"for": ["TiCpCl3", "ZrCpCl3", "HfCpCl3"], "about": "Single points, in Gaussian bases, on PBE0-D3(BJ) structures, with shared vibrational and spin–orbit terms. CCSD(T) is in a triple-zeta basis, with MP2's correction to quadruple zeta. A member may never have been made. The check that follows covers only the members that are marked as within it. On 30 measured transition metals' bond enthalpies (nearly all to F, Cl or methyl, and none of them to Zr or Hf), ωB97M-V is off by a mean of 18 kJ/mol (4.8%), and passes the marks that were set beforehand."}, {"for": ["SiCpCl3", "GeCpCl3", "SnCpCl3"], "about": "Single points, in Gaussian bases, on PBE0-D3(BJ) structures, with shared vibrational and spin–orbit terms. CCSD(T) is in a triple-zeta basis, with MP2's correction to quadruple zeta. A member may never have been made. The check that follows covers only the members that are marked as within it. On 36 measured main-group bond enthalpies (nearly all to H, halogens or alkyls, and none of them to Ga or In), ωB97M-V is off by a mean of 10 kJ/mol (3.1%), and passes the marks that were set beforehand."}], "members": [{"member": "TiCpCl3", "note": "ωB97M-V's reaction energy is 40 kJ/mol below CCSD(T)'s 346 (both electronic), so the main value is unsure.", "ωB97M-V": 289.5, "PBE0-D3(BJ)": 301.6, "r²SCAN-D4": 314.2, "ωB97M(2)": 332.1, "CCSD(T)": 329.9}, {"member": "ZrCpCl3", "ωB97M-V": 413.9, "PBE0-D3(BJ)": 408.2, "r²SCAN-D4": 395.2, "ωB97M(2)": 425.6, "CCSD(T)": 421.1}, {"member": "HfCpCl3", "ωB97M-V": 436.1, "PBE0-D3(BJ)": 425.3, "r²SCAN-D4": 411.5, "ωB97M(2)": 450.9, "CCSD(T)": 438.3}, {"member": "SiCpCl3", "ωB97M-V": 320.4, "PBE0-D3(BJ)": 302.1, "r²SCAN-D4": 285.3, "ωB97M(2)": 326.2, "CCSD(T)": 321.0}, {"member": "GeCpCl3", "ωB97M-V": 249.6, "PBE0-D3(BJ)": 244.0, "r²SCAN-D4": 227.7, "ωB97M(2)": 266.5, "CCSD(T)": 268.4}, {"member": "SnCpCl3", "ωB97M-V": 216.3, "PBE0-D3(BJ)": 210.4, "r²SCAN-D4": 195.8, "ωB97M(2)": 230.1, "CCSD(T)": 229.6}], "agreement": {"margin": 4.0, "all methods": {"on_each_member's_sign": {"agree": 6, "disagree": 0}, "on_each_pair's_order": {"agree": 14, "disagree": 1}}, "PBE0-D3(BJ) against ωB97M-V": {"on_each_member's_sign": {"agree": 6, "disagree": 0}, "on_each_pair's_order": {"agree": 14, "disagree": 0, "too_close_to_tell": 1}, "mean_difference": -5.7, "mean_absolute_difference_as_percent_of_the_mean_size": 3.0, "mean_absolute_difference_in_changes_between_members_as_percent_of_their_mean_size": 10.3}, "r²SCAN-D4 against ωB97M-V": {"on_each_member's_sign": {"agree": 6, "disagree": 0}, "on_each_pair's_order": {"agree": 14, "disagree": 1}, "mean_difference": -16.0, "mean_absolute_difference_as_percent_of_the_mean_size": 7.6, "mean_absolute_difference_in_changes_between_members_as_percent_of_their_mean_size": 19.6}, "ωB97M(2) against ωB97M-V": {"on_each_member's_sign": {"agree": 6, "disagree": 0}, "on_each_pair's_order": {"agree": 14, "disagree": 1}, "mean_difference": 17.6, "mean_absolute_difference_as_percent_of_the_mean_size": 5.5, "mean_absolute_difference_in_changes_between_members_as_percent_of_their_mean_size": 12.4}, "CCSD(T) against ωB97M-V": {"on_each_member's_sign": {"agree": 6, "disagree": 0}, "on_each_pair's_order": {"agree": 14, "disagree": 1}, "mean_difference": 13.8, "mean_absolute_difference_as_percent_of_the_mean_size": 4.3, "mean_absolute_difference_in_changes_between_members_as_percent_of_their_mean_size": 15.7}}}]}